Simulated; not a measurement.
{"formula": "Ba2RhHfO6", "space_group": "Fm-3m", "property": "optical response and colour of a metal", "method": {"name": "r²SCAN", "program": "dft", "known_error": "In our tests on 21 metals, its reflectance near 633 nm missed the measured one by 4 percentage points in the median, but by 19 to 28 in copper, TiN and AuAl₂, and in an earlier test by 38 in VN."}, "notes": ["The spectrum is that of independent particles, without local fields or spin–orbit coupling. The free electrons' damping isn't calculated, but taken as 0.1 eV. The transitions between bands are smeared by 0.1 eV, and their lifetimes, which would smooth peaks and dips, are left out.", "A reflectance is a flat surface's at normal incidence, and the colour is that of its mirror reflection in daylight. They and ε are means over polarisations. The film is free-standing and has that mean ε, and the sunlight is AM1.5G. The sphere is far smaller than the wavelength, and a value for a range is a mean over photon energy.", "These are the figures of the magnetic order that is given, and can change much with that order. The plasma energy and colour can be far off if the moments are false.", "The lowest plasmon is taken as the first energy at which ε₁ rises through zero with an ε₂ under 2, or under 5 if that zero is sharp. The strongest peak of energy loss can lie far higher.", "The remaining notes are on the crystal's structure and ground state.", "Without a U, r²SCAN can turn an insulating oxide or halide with moments into a metal.", "The magnetic orders were compared without spin–orbit coupling, which is strong on Rh, and can change which is lowest.", "r²SCAN can give a metal moments that are too large, or that the real one lacks, and can choose the wrong order."], "caution": "The crystal's structure or ground state is in some doubt; see the notes after the results.", "structure": {"cell": {"a": 8.162}, "sites": [["Ba", "8c", 0.25, 0.25, 0.25], ["Rh", "4a", 0, 0, 0], ["Hf", "4b", 0.5, 0.5, 0.5], ["O", "24e", 0.2462, 0, 0]], "relaxed_in": "r²SCAN", "starting_structure": "a calculated one from the Alexandria database"}, "values": {"unscreened_plasma_energy_of_free_electrons_eV": 1.76, "lowest_plasmon_eV": 0.83, "interband_onset_eV": null, "width_of_clear_window_above_plasmon_eV": 1.0, "reflectance_percent": {"450 nm": 16, "550 nm": 15, "633 nm": 18, "650 nm": 17}, "permittivity_at_633_nm": {"ε1": 5.6, "ε2": 1.5}, "interband_ε2": {"0.5 eV": 0.9, "0.75 eV": 0.17, "1 eV": 0.04, "1.25 eV": 0.05, "1.5 eV": 0.17, "2 eV": 1.6, "3 eV": 0.92, "5 eV": 5.5}, "colour_CIELAB": {"L*": 47, "a*": 6, "b*": -1, "C*": 6}, "sunlight_absorbed_by_an_opaque_piece_percent": 81, "daylight_through_a_10_nm_film_percent": 82, "absorption_of_a_small_sphere_in_water_um2_per_um3": {"400 to 700 nm": 3.6, "700 to 1350 nm": 0.91}, "mean_interband_ε2_from_800_to_2500_nm": 0.17}, "ground_state": {"method": "r²SCAN", "program": "dft", "energy_above_hull_meV_per_atom": 12, "magnetic_order": "ferromagnetic"}, "notes_on_the_results": {"notes": ["With the transitions between bands, the lowest plasmon lies at 0.83 eV, where the mean ε₁ rises through zero and ε₂, with the free electrons' part, is 0.64.", "Up to 8 eV, the mean ε₂ of the transitions between bands has local peaks of 1.8 at 2.1 eV, 5.8 at 4.9 eV, 5.9 at 5.8 eV and 6.3 at 7.2 eV. It is already over 1 at 0.3 eV, the lowest energy that is looked at, so no onset is given. But it falls under 1 higher up. Counting only energies below 5 eV, it stays there longest from 0.49 eV, and that stretch ends at 1.83 eV. It stays under 1 from the plasmon up to 1.83 eV, which is a clear window of 1.00 eV.", "Between 0.5 and 5 eV, a small sphere of it in water absorbs with its most prominent peak at 0.67 eV, where its cross-section for each volume is 53 μm² per μm³ and ε is −3.2 + 1.3i. The sphere's plasmon needs ε₁ near −3.5 and a small ε₂.", "The remaining notes are on the crystal's structure and ground state.", "The Rh ions lie on a symmetry axis and, by a rough count from the net moment, may have their d level partly filled. Uniform strains that split it led to no clearly lower state, but no run started from a Jahn–Teller distortion that alternates from ion to ion. So r²SCAN could have missed a gap that needs such a distortion, or an order of the orbitals or charges."]}, "run_times": {"this_property": ["r²SCAN single point with independent-particle optics (10 atoms, 1,024 k-points, 113 bands, k·p interpolation between the k-points, spin-polarised): 91 s on 4 vCPUs (AMD EPYC)."]}}